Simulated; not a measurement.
{"formula": "Rb2Sc4O7", "space_group": "P-31m", "property": "relaxed structure and formation energy", "method": {"name": "r²SCAN", "program": "dft", "known_error": "On oxides and halides in our tests, it missed measured formation enthalpies by 0.07 eV per atom and volumes by 1% on average. Its competing phases and elements may have used any of our builds. Put on one zero, their energies agreed within 0.13 meV per atom in nine of ten, but about one magnetic run in fifty ended in another state."}, "notes": ["A learned potential took the relaxation's first steps, and DFT finished it. No distortion of lower symmetry was looked for, except any that an order of spins or orbitals brings, so the crystal may be unstable against one.", "The hull is built from a list of measured and predicted phases of these elements, in the same method. Most of those were relaxed by a learned potential and then loosely by DFT, which in a few left the potential's cell as it was.", "In our tests the cohesive energies of 22 transition metals missed by 0.4 eV per atom on average, and a compound carries its elements' errors in proportion.", "A label such as Sc1 counts that element's sites, in the structure's order.", "The formation energy is relative to bcc Rb, hcp Sc (ferromagnetic in r²SCAN, unlike the real metal; the moments lower that metal by about 40 meV per Sc atom) and O₂ molecules.", "Our list of phases has no other structure of this formula, so none was compared.", "The gap in r²SCAN is typically 20 to 30% too narrow, by our tests."], "values": {"formation_energy_eV_per_atom": -3.272, "energy_above_hull_meV_per_atom": 31, "cohesive_energy_eV_per_atom": 6.16, "band_gap_eV": 4.83, "gap_is_direct": false, "least_direct_gap_eV": 4.91, "density_g_per_cm3": 4.05, "volume_Å3_per_atom": 14.6, "magnetic_order": "none", "dimensions_of_bonding": 3, "is_polar": false, "nearest_neighbours_Å": {"Sc–O": 1.96, "Rb–O": 3.03}, "neighbours": {"Rb": "9 O (6 at 3.03 and 3 at 3.18 Å) and 3 Rb at 3.18 Å", "Sc1": "6 O at 2.13 Å [ScO₆ octahedron, angles 84 to 93°]", "Sc2": "4 O (1 at 1.96 and 3 at 2.00 Å) and 1 Sc at 3.30 Å [ScO₄ tetrahedron, angles 104 to 114°]", "O1": "2 Sc at 1.96 Å (180° apart) and 6 Rb at 3.18 Å", "O2": "3 Sc (1 at 2.00 and 2 at 2.13 Å) and 2 Rb at 3.03 Å"}, "shortest_distances_of_other_pairs_Å": {"Sc–Sc": 3.18, "Rb–Sc": 3.61}, "lowest_mixture_of_other_formulas": [{"formula": "RbSc3O5", "space_group": "Pnma", "share_of_atoms": 0.692, "formation_energy_eV_per_atom": -3.467, "structure_is_by_analogy": true}, {"formula": "RbScO2", "space_group": "P6_3/mmc", "share_of_atoms": 0.308, "formation_energy_eV_per_atom": -2.935, "structure_is_from": "the Materials Project"}], "energy_above_that_mixture_meV_per_atom": 31}, "structure": {"cell": {"a": 5.51, "c": 7.219}, "sites": [["Rb", "2c", "1/3", "2/3", 0], ["Sc", "2d", "1/3", "2/3", 0.5], ["Sc", "2e", 0, 0, 0.2717], ["O", "1a", 0, 0, 0], ["O", "6k", 0.352, 0, 0.3389]], "relaxed_in": "r²SCAN", "before_relaxation": {"source": "a calculated one from the Open Quantum Materials Database", "space_group": "P-31m", "cell": {"a": 5.509, "c": 7.2}, "sites": [["Rb", "2c", "1/3", "2/3", 0], ["Sc", "2d", "1/3", "2/3", 0.5], ["Sc", "2e", 0, 0, 0.272], ["O", "1a", 0, 0, 0], ["O", "6k", 0.3526, 0, 0.3379]]}}, "notes_on_the_results": {"notes": ["Through its 6 O, Sc1 shares edges with 3 Sc, and corners with 6 Sc (Sc–O–Sc 120°). Through its 4 O, Sc2 shares corners with 7 Sc (Sc–O–Sc 120 to 180°). That count leaves out Rb.", "The relaxed crystal is itself among the listed phases, one from OQMD.", "No moments survive from a start with parallel spins.", "The band gap is indirect, from L to M. The least direct gap lies at M."]}, "run_times": {"relaxation_and_ground_state": ["The learned potential PET-MAD, first guess at the structure, which DFT may not use (13 atoms): 19 s on 4 vCPUs (Intel Xeon).", "r²SCAN single point, 2 runs (13 atoms): 7 s (245 k-points) and 10 s (4×4×4 k-mesh, spin-polarised) on 4 vCPUs (Intel Xeon).", "r²SCAN relaxation (13 atoms, 4×4×4 k-mesh, 5 steps): 8 s on 4 vCPUs (Intel Xeon).", "r²SCAN single point with band energies, 3 runs (13 atoms, 4×4×4 k-mesh): from 8 s (bands at 21 k-points) to 23 s (bands at 56 k-points) on 4 vCPUs (Intel Xeon), summing to 51 s.", "Together these used 6.3 vCPU-minutes."]}}